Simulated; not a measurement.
{"formula": "Hf2InC", "space_group": "P6_3/mmc", "property": "sound speeds, the Debye temperature, and rough estimates of the thermal conductivity", "method": {"name": "Christoffel's equation for sound, starting from the crystal as relaxed in rev-vdW-DF2", "program": "VASP 6.6.1", "run_in": "rev-vdW-DF2", "by_quantity": ["Debye temperature, longitudinal speed of sound, transverse speed of sound: rev-vdW-DF2, from the elastic constants"], "in_general": "The elastic constants, from strained cells in the ground state's own method, give the speeds and the Debye temperature. Cahill's model gives the conductivity of a glass, and Slack's formula a rough one for the crystal, with no scattering calculated and the anharmonicity guessed from Poisson's ratio. In our test on 51 measured crystals, with r²SCAN's elastic constants, Slack's was typically off by a factor of 2.6, either way. The ground state's own program gives the stresses. Our own scripts fit the elastic constants to them, and apply the published formulas."}, "values": {"longitudinal_sound_speed_of_a_polycrystal_in_km/s": 4.8, "shear_sound_speed_of_a_polycrystal_in_km/s": 2.89, "Debye_mean_of_the_sound_speeds_in_km/s": 3.19, "highest_sound_speed_in_any_direction_in_km/s": 4.97, "lowest_sound_speed_in_any_direction_in_km/s": 2.73, "acoustic_impedance_of_a_polycrystal_in_MRayl": 55.1, "Debye_temperature_from_the_elastic_constants_in_K": 366, "least_lattice_thermal_conductivity_at_300_K_by_Cahill's_model_in_W/(m_K)": 0.8, "lattice_thermal_conductivity_at_300_K_by_Slack's_formula_in_W/(m_K)": null}, "structure": {"cell": {"a": 3.31, "c": 14.761}, "sites": [["Hf", "4f", "1/3", "2/3", 0.5825], ["In", "2c", "1/3", "2/3", 0.25], ["C", "2a", 0, 0, 0]], "relaxed_in": "rev-vdW-DF2", "starting_structure": "a calculated one from the Materials Project"}, "notes_on_the_results": {"notes": ["Sound, from the elastic constants by VASP's rev-vdW-DF2: in a polycrystal 4.80 km/s lengthwise and 2.89 in shear, from a bulk modulus of 137 GPa, a shear modulus of 95.7 GPa and a density of 11.47 g/cm³. Its acoustic impedance is 55.1 MRayl.", "The three waves' speeds in km/s are 4.97, 3.05 and 2.73 along a; 4.68, 2.73 and 2.73 along c. Over all directions they range from 2.73 to 4.97.", "Debye temperature: 366 K, from a mean speed of 3.19 km/s, which is over the single crystal's directions and weights the slowest waves most.", "Cahill's model gives 0.80 W/(m K) at 300 K for the conductivity that its lattice would have as a glass, which is roughly the least that it could have.", "In rev-vdW-DF2 it is a metal, whose electrons carry and scatter heat, so Slack's estimate is left out."]}, "run_times": {"this_calculation": ["The learned potential PET-OMat, finite-difference Hessian to precondition DFT's relaxation, 4 runs (8 atoms): 9 to 10 s each on 4 vCPUs (AMD EPYC), summing to 39 s.", "VASP, rev-vdW-DF2 relaxation in a fixed cell for the elastic constants, 4 runs (8 atoms, 2,000 k-points, 3 steps): 6.3 to 54 min each on 16 vCPUs, summing to 90 min.", "Together these used 24 vCPU-hours."]}}